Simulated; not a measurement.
{"material": "amorphous SiO₂/largely crystalline HfO₂ with an oxide layer of 50% Ce and 50% Li", "family": "dipole layers between amorphous silica and largely crystalline hafnia", "design": {"dopant": "Li", "codopant": "Ce", "share": 50}, "added_cations_1e14_per_cm2": {"Ce": 3.63, "Li": 3.63}, "method": "Learned potentials made this structure. NEP89 quenched the two films, and PET-MAD relaxed them, and then, with every mass set to 25 u, melted the middle of the stack at 5000 K, held it at 3200 K for 4.5 ps, cooled it to 1400 K in 9 ps and then to 100 K, and relaxed it. r²SCAN at 500 eV (PAW, Γ point, dipole correction) then relaxed it for up to 12 steps, towards 0.12 eV/Å. Atoms tagged 0 stayed where the potentials put them, and those tagged 2 moved as one body. The undoped stacks' and crystalline oxides' values were calculated beforehand in the DFT code, with the same PAW files. A threshold shift is the vacuum step of a blank, which is the same stack with a layer of HfO₂, less this stack's.", "check_against_measurements": "This method missed its check: for six elements, differences between mean shifts were 0.32 V off, where 0.25 was allowed and predicting no change gives 0.44. That supports a large change's direction, and not its size. The other quantities are unchecked. No measured shift was compared for Ce. No measured shift was compared for Li.", "limits": "There is no silicon channel, gate metal or fixed charge, and the layer was put at the interface by hand. The potentials have no explicit long-range electrostatics. PET-MAD's energies favour large dipoles more than r²SCAN's do, so it probably exaggerates differences between layers. The slab's free faces can set its gap. The melt's height is fixed by an assumed volume for each oxide, which the added thickness mostly repeats.", "note": "This is one small glass. Its step scatters from glass to glass by 0.6 to 1.2 V, depending on the layer, so only the mean of many is a prediction. A state's shares are as the DFT code divides it among the atoms, and another division would give other shares.", "zero_of_the_shifts": "The blank only adds HfO₂ to HfO₂, which should shift nothing, yet its vacuum step lies 0.26 ± 0.05 V from that of the stack with no layer, for an unknown cause. So the zero of these shifts is unsure by about that much, and those from the blank were mostly more negative than the measured ones.", "threshold_shift_of_all_cells_V": {"mean": -0.729, "standard_error": 0.064, "cells": 121, "mean_from_the_stack_with_no_layer": -0.467}, "left_out_of_the_mean_because": "the gap was under 0.2 eV", "r2SCAN": {"vacuum_step_hafnia_less_silica_eV": -1.298, "slab_gap_eV": 0.053, "highest_filled_state_shares": {"Si": 0.04, "O": 0.93, "Hf": 0.0, "Ce": 0.0, "Li": 0.02}, "lowest_empty_state_shares": {"Si": 0.0, "O": 0.04, "Hf": 0.0, "Ce": 0.96, "Li": 0.0}, "threshold_shift_V": 0.337, "largest_force_left_eV_per_angstrom": 0.061, "dopants": {"Ce": {"effective_coordination_number": 4.86, "oxygen_bond_angstrom": 2.236, "share_of_its_oxygens_on_Si": 0.5, "share_of_its_oxygens_on_Hf": 0.55}, "Li": {"effective_coordination_number": 2.83, "oxygen_bond_angstrom": 1.927, "share_of_its_oxygens_on_Si": 0.64, "share_of_its_oxygens_on_Hf": 0.36}}, "Si_O_Si_bridges": 41, "oxygens_on_one_Si": 15, "O_O_bonds": 0}, "structure_from_the_learned_potentials": {"cell_angstrom": [10.5, 10.5, 29.0], "elements": "Si O Si O O Si Si O Si O O O O Si O Si O O O O Si O Si O O Si Si Si O O O O Si O O Si O O O Si O O O Si O Si O O O O O O O Si Si O O O O O O O Si Si Si O Si O O Si O O Hf Hf Hf Hf Hf O O O Hf Hf O Hf Hf O O O O O O Hf O O O O O O Hf Hf O Hf O O O O O O Hf O O O Hf O Hf O Hf Hf O O O O O Hf O Hf O O O O O Hf Hf O Hf Hf O O O O O O O O Ce O O O O Li Ce Ce Li Ce Li O O Li O O O O", "tags": "111100101001000000000101111000010101001010100010101100110001111111110011222122222111221121121212111112121112121222121121221212121221122121112122111111111111111111", "positions_angstrom": [[7.622, 4.943, 9.264], [5.211, 4.248, 12.365], [9.465, 3.322, 12.574], [1.14, 9.813, 12.971], [0.617, 8.298, 5.982], [5.634, 7.336, 8.663], [6.539, 3.494, 11.888], [6.863, 6.361, 9.112], [0.423, 8.607, 12.185], [8.092, 10.269, 8.059], [0.619, 5.64, 6.118], [3.943, 8.571, 12.293], [3.835, 1.949, 5.492], [0.667, 4.243, 6.948], [4.625, 6.351, 7.837], [8.202, 0.136, 6.464], [4.425, 3.103, 7.734], [7.179, 9.641, 5.652], [0.771, 4.534, 8.546], [8.822, 2.155, 8.693], [4.677, 1.736, 8.572], [6.944, 4.024, 10.414], [8.435, 2.931, 7.326], [2.89, 9.327, 9.836], [2.056, 2.241, 14.976], [0.577, 7.096, 16.366], [2.358, 2.12, 10.704], [1.352, 7.004, 6.578], [7.817, 1.752, 6.341], [5.42, 7.312, 5.491], [9.778, 3.491, 6.626], [0.447, 8.858, 10.535], [3.579, 0.453, 6.135], [9.628, 3.212, 10.963], [2.006, 3.444, 6.515], [4.178, 9.007, 10.754], [9.753, 10.49, 5.984], [1.272, 7.04, 8.212], [0.76, 6.12, 14.978], [5.799, 8.831, 6.057], [1.378, 0.905, 10.157], [2.869, 7.014, 6.03], [2.73, 1.986, 12.281], [7.788, 0.97, 9.107], [6.238, 1.427, 8.896], [0.658, 9.84, 6.48], [9.231, 5.212, 9.639], [2.009, 0.063, 5.925], [2.413, 4.934, 13.448], [0.725, 9.852, 8.089], [7.835, 0.469, 10.64], [9.359, 8.623, 12.628], [3.978, 0.544, 7.713], [3.627, 3.347, 6.338], [0.67, 9.948, 16.197], [1.502, 3.525, 10.567], [5.976, 8.555, 7.65], [4.214, 4.76, 5.739], [7.401, 4.099, 7.849], [10.363, 4.612, 13.098], [0.969, 7.055, 12.44], [3.762, 2.037, 9.888], [0.05, 4.059, 9.916], [1.026, 5.753, 13.4], [6.441, 0.364, 11.539], [7.868, 3.648, 12.873], [1.374, 9.861, 9.595], [0.55, 8.55, 15.418], [4.566, 9.791, 5.574], [4.319, 6.324, 6.234], [9.896, 1.906, 13.193], [5.026, 7.82, 10.057], [6.724, 4.472, 21.978], [9.311, 2.719, 23.076], [4.061, 9.721, 23.069], [7.756, 7.968, 17.179], [9.313, 9.718, 23.074], [8.164, 0.972, 23.502], [5.315, 6.22, 21.493], [2.593, 6.221, 21.689], [1.477, 4.472, 21.98], [1.99, 6.262, 18.912], [1.382, 4.477, 19.81], [7.373, 2.71, 18.906], [9.31, 6.218, 23.076], [5.355, 4.474, 23.452], [0.895, 5.578, 17.342], [9.476, 7.132, 16.748], [0.105, 7.974, 23.442], [3.929, 5.721, 18.474], [9.187, 1.213, 19.252], [1.478, 7.972, 21.972], [10.105, 0.495, 15.616], [8.163, 4.472, 23.504], [6.2, 9.461, 17.528], [0.104, 4.467, 23.45], [6.612, 4.5, 19.848], [6.351, 3.762, 17.368], [5.395, 9.828, 19.32], [3.122, 1.818, 16.724], [1.274, 0.694, 19.779], [6.726, 7.967, 21.974], [1.298, 2.517, 17.608], [2.59, 2.724, 21.692], [1.309, 8.073, 19.81], [9.161, 3.591, 18.683], [3.431, 3.912, 16.325], [0.066, 2.714, 21.494], [0.283, 2.734, 19.354], [7.845, 6.218, 21.682], [6.378, 8.004, 19.888], [5.312, 2.73, 21.493], [6.728, 0.972, 21.974], [2.59, 9.722, 21.681], [2.334, 9.575, 18.545], [5.354, 0.973, 23.441], [6.119, 0.082, 15.866], [9.87, 9.915, 19.574], [8.164, 7.964, 23.502], [3.858, 8.491, 19.156], [7.84, 2.723, 21.688], [2.914, 7.975, 23.499], [8.525, 8.814, 18.76], [4.061, 2.723, 23.079], [9.107, 3.592, 15.686], [1.475, 0.971, 21.975], [6.512, 1.016, 19.825], [2.914, 0.97, 23.5], [7.354, 1.523, 17.144], [0.063, 9.723, 21.488], [5.355, 7.972, 23.445], [5.032, 5.117, 16.494], [7.248, 2.968, 15.635], [2.914, 4.475, 23.509], [4.062, 6.222, 23.078], [5.645, 6.208, 19.409], [5.313, 9.717, 21.486], [7.353, 1.188, 14.623], [7.471, 8.962, 15.33], [3.858, 0.523, 18.354], [0.07, 6.217, 21.495], [4.955, 6.658, 15.155], [0.104, 0.967, 23.448], [7.837, 9.719, 21.692], [3.818, 3.323, 13.756], [4.755, 9.528, 14.8], [5.159, 10.311, 10.73], [6.453, 6.467, 17.549], [5.79, 4.129, 14.902], [10.464, 7.166, 9.344], [5.601, 7.998, 13.774], [8.929, 10.343, 13.78], [1.257, 1.279, 13.322], [0.654, 3.836, 15.905], [2.924, 9.548, 13.588], [6.799, 9.832, 12.719], [1.848, 7.714, 17.35], [9.143, 1.0, 17.206], [6.138, 1.901, 11.982], [4.81, 1.636, 15.669], [2.218, 10.421, 16.456], [0.273, 9.803, 17.785]]}, "structure_after_r2SCAN": {"cell_angstrom": [10.5, 10.5, 29.0], "elements": "Si O Si O O Si Si O Si O O O O Si O Si O O O O Si O Si O O Si Si Si O O O O Si O O Si O O O Si O O O Si O Si O O O O O O O Si Si O O O O O O O Si Si Si O Si O O Si O O Hf Hf Hf Hf Hf O O O Hf Hf O Hf Hf O O O O O O Hf O O O O O O Hf Hf O Hf O O O O O O Hf O O O Hf O Hf O Hf Hf O O O O O Hf O Hf O O O O O Hf Hf O Hf Hf O O O O O O O O Ce O O O O Li Ce Ce Li Ce Li O O Li O O O O", "tags": "111100101001000000000101111000010101001010100010101100110001111111110011222122222111221121121212111112121112121222121121221212121221122121112122111111111111111111", "positions_angstrom": [[7.604, 4.942, 9.255], [5.041, 4.196, 12.332], [9.305, 3.418, 12.589], [1.084, 9.904, 12.966], [0.617, 8.298, 5.982], [5.634, 7.336, 8.663], [6.406, 3.518, 11.842], [6.863, 6.361, 9.112], [0.305, 8.74, 12.191], [8.092, 10.269, 8.059], [0.619, 5.64, 6.118], [3.874, 8.618, 12.26], [3.835, 1.949, 5.492], [0.667, 4.243, 6.948], [4.625, 6.351, 7.837], [8.202, 0.136, 6.464], [4.425, 3.103, 7.734], [7.179, 9.641, 5.652], [0.771, 4.534, 8.546], [8.822, 2.155, 8.693], [4.677, 1.736, 8.572], [6.864, 4.055, 10.39], [8.435, 2.931, 7.326], [2.842, 9.313, 9.817], [1.803, 2.427, 14.976], [0.195, 7.289, 16.362], [2.343, 2.137, 10.7], [1.352, 7.004, 6.578], [7.817, 1.752, 6.341], [5.42, 7.312, 5.491], [9.778, 3.491, 6.626], [0.373, 8.935, 10.535], [3.579, 0.453, 6.135], [9.59, 3.281, 11.003], [2.006, 3.444, 6.515], [4.139, 9.003, 10.712], [9.753, 10.49, 5.984], [1.272, 7.04, 8.212], [0.453, 6.341, 14.969], [5.799, 8.831, 6.057], [1.365, 0.932, 10.14], [2.869, 7.014, 6.03], [2.67, 2.003, 12.295], [7.788, 0.97, 9.107], [6.238, 1.427, 8.896], [0.658, 9.84, 6.48], [9.211, 5.206, 9.613], [2.009, 0.063, 5.925], [2.178, 5.067, 13.57], [0.725, 9.852, 8.089], [7.808, 0.441, 10.632], [9.242, 8.821, 12.634], [3.978, 0.544, 7.713], [3.627, 3.347, 6.338], [0.342, 10.151, 16.241], [1.47, 3.526, 10.574], [5.976, 8.555, 7.65], [4.214, 4.76, 5.739], [7.401, 4.099, 7.849], [10.162, 4.72, 13.158], [0.776, 7.152, 12.42], [3.755, 2.041, 9.895], [0.028, 4.075, 9.918], [0.804, 5.898, 13.432], [6.385, 0.38, 11.482], [7.706, 3.757, 12.846], [1.344, 9.889, 9.595], [0.128, 8.776, 15.442], [4.566, 9.791, 5.574], [4.319, 6.324, 6.234], [9.699, 2.007, 13.24], [5.002, 7.811, 10.052], [6.296, 4.708, 21.998], [8.884, 2.954, 23.096], [3.633, 9.957, 23.089], [7.391, 8.136, 17.242], [8.886, 9.954, 23.094], [7.737, 1.208, 23.522], [4.887, 6.455, 21.513], [2.166, 6.456, 21.709], [1.05, 4.708, 22.0], [1.595, 6.482, 18.918], [0.988, 4.704, 19.819], [7.015, 2.93, 18.951], [8.883, 6.453, 23.096], [4.927, 4.71, 23.473], [0.546, 5.761, 17.321], [9.09, 7.287, 16.736], [-0.323, 8.209, 23.462], [3.532, 5.934, 18.48], [8.806, 1.431, 19.272], [1.05, 8.208, 21.993], [9.827, 0.743, 15.648], [7.736, 4.708, 23.524], [5.851, 9.66, 17.548], [-0.324, 4.703, 23.47], [6.195, 4.718, 19.859], [6.063, 3.951, 17.366], [5.026, 10.041, 19.344], [2.812, 1.996, 16.788], [0.887, 0.924, 19.802], [6.299, 8.202, 21.994], [0.943, 2.723, 17.599], [2.163, 2.959, 21.713], [0.906, 8.312, 19.826], [8.795, 3.817, 18.726], [3.134, 4.059, 16.399], [-0.362, 2.95, 21.514], [-0.084, 2.959, 19.374], [7.417, 6.453, 21.702], [5.986, 8.23, 19.905], [4.884, 2.965, 21.513], [6.3, 1.207, 21.995], [2.163, 9.958, 21.701], [1.954, 9.802, 18.605], [4.926, 1.209, 23.461], [5.831, 0.267, 15.88], [9.48, 10.13, 19.598], [7.737, 8.2, 23.522], [3.473, 8.698, 19.168], [7.412, 2.959, 21.708], [2.486, 8.211, 23.52], [8.188, 8.959, 18.803], [3.634, 2.959, 23.099], [8.844, 3.756, 15.689], [1.047, 1.207, 21.995], [6.12, 1.233, 19.833], [2.486, 1.206, 23.52], [7.044, 1.714, 17.157], [-0.365, 9.958, 21.509], [4.927, 8.208, 23.466], [4.724, 5.288, 16.538], [6.985, 3.144, 15.657], [2.486, 4.71, 23.53], [3.635, 6.458, 23.098], [5.225, 6.435, 19.449], [4.886, 9.953, 21.506], [7.068, 1.363, 14.64], [7.174, 9.133, 15.37], [3.486, 0.758, 18.412], [-0.358, 6.452, 21.516], [4.701, 6.826, 15.191], [-0.323, 1.202, 23.468], [7.409, 9.954, 21.712], [3.611, 3.421, 13.784], [4.53, 9.711, 14.726], [5.121, 10.304, 10.672], [6.077, 6.643, 17.597], [5.494, 4.292, 14.922], [10.452, 7.227, 9.334], [5.438, 8.132, 13.809], [8.701, 10.476, 13.848], [1.083, 1.375, 13.316], [0.404, 4.018, 15.874], [2.883, 9.75, 13.505], [6.678, 9.903, 12.729], [1.437, 7.921, 17.361], [8.865, 1.259, 17.242], [6.107, 1.915, 11.899], [4.478, 1.782, 15.694], [1.893, 10.6, 16.506], [-0.098, 10.033, 17.811]]}, "run_times": ["melt and quench of 2 cells with the learned potential PET-MAD, 64 runs (162 atoms): 2,129 to 5,358 s each on 4 vCPUs (AMD EPYC, Intel Xeon).", "r²SCAN relaxation, 128 runs (162 atoms): 332 to 5,263 s each on 16 vCPUs (AMD EPYC, Intel Xeon).", "HSE06 single point, 4 runs (162 atoms): 456 to 1,578 s each on 16 vCPUs (AMD EPYC, Intel Xeon)."]}